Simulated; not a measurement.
{"formula": "Sr3ScCrO6", "space_group": "R-3c", "property": "electronic permittivity and Born charges", "method": {"name": "HSE06 perturbation theory, with the ions held, on the structure from r²SCAN+U (U = 1 eV on Cr), in its magnetic order", "program": "dft", "known_error": "In our tests of HSE06 on 15 magnetic insulators, beside four in which it gave no value or didn't finish, the electronic permittivity was typically 6% from the measured one, and no crystal's mean error was much over 10%, except in two compounds of Eu, whose values were 20 and 51% too high."}, "notes": ["The indices and the reflectance, at normal incidence, hold well below the gap and above the vibrations, and the polarisability is by Clausius and Mossotti's relation. A single permittivity is a mean over directions, and the single index and the reflectance follow from the mean electronic permittivity. The principal indices are listed lowest first, and the birefringence is their spread.", "Tensors have x along a and y in the plane of a and b, and a Born tensor is that of the atom at its site's listed position, with a row for each direction of the field.", "The structure's stability wasn't tested in HSE06.", "The remaining notes are on the crystal's structure and ground state.", "In our tests on oxides, the gap in r²SCAN with a U missed measured ones by 0.5 eV on average, and was about as often too wide as too narrow.", "r²SCAN+U can choose the wrong magnetic order, or give one to a crystal that really has none."], "values": {"electronic_permittivity": 3.84, "refractive_index": 1.96, "principal_refractive_indices": [1.913, 1.913, 2.047], "birefringence": 0.134, "reflectance_below_the_gap": 0.105, "electronic_polarisability_Å3_per_formula_unit": 17.2, "electronic_permittivity_tensor": [[3.66, 0, 0], [0, 3.66, 0], [0, 0, 4.19]], "born_charges_e": [{"site": "Sr", "mean": 2.56, "tensor": [[2.65, 0, 0], [0, 2.72, 0.26], [0, 0.16, 2.29]]}, {"site": "Sc", "mean": 3.37, "tensor": [[2.43, 0, 0], [0, 2.43, 0], [0, 0, 5.26]]}, {"site": "Cr", "mean": 2.62, "tensor": [[2.3, 0.02, 0], [-0.02, 2.3, 0], [0, 0, 3.28]]}, {"site": "O", "mean": -2.28, "tensor": [[-1.85, 0.39, -0.09], [0.33, -2.41, 0.16], [-0.11, 0.18, -2.57]]}]}, "structure": {"cell": {"a": 9.696, "c": 10.926}, "sites": [["Sr", "18e", 0.3659, 0, 0.25], ["Sc", "6a", 0, 0, 0.25], ["Cr", "6b", 0, 0, 0], ["O", "36f", 0.0194, 0.1698, 0.3846]], "relaxed_in": "r²SCAN+U (U = 1 eV on Cr)", "starting_structure": "a calculated one from the Materials Cloud three-dimensional crystals database, as copied in the data set Massive Atomic Diversity"}, "ground_state": {"method": "r²SCAN+U", "program": "dft", "energy_above_hull_meV_per_atom": 0, "magnetic_order": "antiferromagnetic"}, "run_times": {"this_property": ["HSE06 single point (22 atoms, 3×3×3 k-mesh, spin-polarised): 34 s on 16 vCPUs (AMD EPYC).", "HSE06 DFPT permittivity and Born charges with their ground state (22 atoms, 3×3×3 k-mesh, spin-polarised): 9.3 min on 32 vCPUs (AMD EPYC).", "Together these used 5.1 vCPU-hours."]}}